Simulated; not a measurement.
{"formula": "InI2", "space_group": "Pnna", "property": "Bader charges", "method": {"name": "r²SCAN+rVV10, with Bader's analysis of the density", "program": "our DFT code", "known_error": "In our tests on over 100 crystals, our DFT code's and VASP's mean charges of an element differed by 0.01 e in the median, and by about 0.3 e at most, in perchlorates, where our DFT code's match a calculation with all the electrons."}, "notes": ["Sites are numbered by element in the order of the structure's list, and are given only where an element's atoms differ by 0.05 e or more.", "A Bader charge is not an oxidation state: in a salt it's usually smaller, and in an alloy it also counts how the atoms share the space.", "Our own script averages the atoms' charges, and gives any maximum of the density on a bond between two like atoms of a non-metal or metalloid to those atoms.", "The values leave out spin–orbit coupling.", "The remaining notes are on the crystal's structure and ground state.", "The gap of a halide in r²SCAN+rVV10 is typically 25 to 35% too narrow, by our tests."], "values": {"mean_charges_e": {"In": 0.91, "I": -0.46}, "charges_of_unlike_sites_e": {"In1": 1.15, "In2": 0.68}, "mean_basin_volumes_Å3": {"In": 26.4, "I": 49.8}}, "structure": {"cell": {"a": 8.396, "b": 10.852, "c": 11.119}, "sites": [["In", "4c", 0.25, 0, 0.1769], ["In", "4d", 0.6558, 0.25, 0.25], ["I", "8e", 0.01, 0.5484, 0.8184], ["I", "8e", 0.1549, 0.6969, 0.4585]], "relaxed_in": "r²SCAN+rVV10", "starting_structure": "a measured one from the Crystallography Open Database"}, "ground_state": {"method": "r²SCAN+rVV10", "program": "our DFT code", "energy_above_hull_meV_per_atom": 5, "magnetic_order": "none"}, "run_times": {"this_property": ["Our DFT code, r²SCAN+rVV10 single point with Bader charges (24 atoms, 54 k-points): 43 s on 16 vCPUs (AMD EPYC)."]}}